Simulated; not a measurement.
{"formula": "LaAgCu2F8", "space_group": "I-4", "property": "lattice thermal conductivity", "of": {"temperature_K": 300}, "method": {"name": "harmonic phonons by finite displacements in r²SCAN", "program": "Our DFT code for the forces and phonopy 4.13 for the interpolation, with our own scripts for the force constants and sums", "known_error": "In our tests of r²SCAN, 11 of 136 crystals with a measured structure had an imaginary mode, and in 7 crystals whose lowest mode was at 20i to 73i cm⁻¹, VASP's lay within 9 cm⁻¹ of it."}, "notes": ["Wavevectors q are in the reciprocal axes of the conventional cell.", "The remaining notes are on the crystal's structure and ground state.", "r²SCAN can choose the wrong magnetic order, or give one to a crystal that really has none."], "caution": "Some of these results are doubtful; see the notes after them.", "values": {"conductivity_W_per_m_K": null}, "structure": {"cell": {"a": 5.692, "c": 10.18}, "sites": [["Ag", "2a", 0, 0, 0], ["La", "2c", 0, 0.5, 0.25], ["Cu", "2b", 0, 0, 0.5], ["Cu", "2d", 0, 0.5, 0.75], ["F", "8g", 0.1172, 0.2984, 0.4541], ["F", "8g", 0.1398, 0.7918, 0.7898]], "relaxed_in": "r²SCAN", "starting_structure": "a calculated one from the Alexandria database"}, "ground_state": {"method": "r²SCAN", "program": "our DFT code", "energy_above_hull_meV_per_atom": 92, "magnetic_order": "ferromagnetic", "kind_of_order_is_decided_in_this_method": false}, "notes_on_the_results": {"notes": ["No conductivity was calculated, since the Boltzmann equation needs every phonon to be real.", "There are imaginary modes at 1 of the 4 wavevectors that were calculated. The lowest calculated mode is 24i cm⁻¹ at the zone-boundary point q = (0, 0, 1). It has 84% of its kinetic energy on F and 15% on Cu. F moves furthest. So the crystal would probably distort at 0 K, unless zero-point motion prevents it. Heat can make such a structure stable, which harmonic phonons can't show.", "The remaining notes are on the crystal's structure and ground state.", "The magnetic order is undecided, since the lowest states are too close to rank with confidence.", "The gap depends on the order: in r²SCAN and on the same k-points, another state, with opposed spins and no net moment, has a gap that is 0.12 eV wider.", "Without a U, the gap in r²SCAN of a compound with moments on an open d shell can be several times too narrow."]}, "run_times": {"this_property": ["Our DFT code, r²SCAN single point (12 atoms, 128 k-points, spin-polarised): 67 s on 4 vCPUs (Intel Xeon).", "Our DFT code, r²SCAN single point, 84 runs (spin-polarised): from 9 s (12 atoms, 128 k-points) to 1.8 min (24 atoms, 64 k-points) on 16 vCPUs, summing to 69 min.", "Our DFT code, PBEsol+U single point, 5 runs (12 atoms, spin-polarised): from 10 s (32 k-points, light settings) to 24 s (245 k-points) on 4 vCPUs (Intel Xeon), summing to 74 s.", "Our DFT code, PBEsol+U search for the lowest filling of the orbitals, 2 runs (12 atoms, 16 k-points, spin-polarised, light settings): 6 to 16 s each on 4 vCPUs (Intel Xeon).", "Our DFT code, PBEsol+U relaxation (12 atoms, 4×4×4 k-mesh, spin-polarised, 7 steps): 34 s on 4 vCPUs (Intel Xeon).", "Our DFT code, PBEsol+U single point with band energies (12 atoms, 245 k-points, bands at 82 k-points, spin-polarised): 9 s on 16 vCPUs (AMD EPYC).", "Our DFT code, PBEsol+U single point with band energies, 2 runs (12 atoms, 245 k-points, spin-polarised): 44 s (bands at 15 k-points) and 51 s (bands at 30 k-points) on 4 vCPUs (Intel Xeon).", "Our DFT code, PBEsol+U DFPT permittivity and Born charges with their ground state (12 atoms, 128 k-points, further k-points of its own for the field's response, spin-polarised): 73 s on 16 vCPUs (Intel Xeon).", "phonopy, phonon spectrum and thermal properties from given force constants (12 atoms): 6 s on 4 vCPUs (AMD EPYC).", "phonopy, phonon density of states from given force constants (12 atoms): 4 s on 4 vCPUs (AMD EPYC).", "Together these used 19 vCPU-hours."]}}